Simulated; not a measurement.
{"formula": "ZrPtZn2", "space_group": "Cmcm", "property": "relaxed structure and formation energy", "method": {"name": "r²SCAN", "program": "dft", "known_error": "On alloys and other crystals with few anions or none in our tests, it missed measured formation enthalpies by 0.05 eV per atom and volumes by 1.5% on average. Its competing phases and elements may have used any of our builds. Put on one zero, their energies agreed within 0.13 meV per atom in nine of ten, but about one magnetic run in fifty ended in another state."}, "notes": ["The values with spin–orbit coupling rest on a further run, with no atom moved. All the others leave it out.", "The hull is built from a list of measured and predicted phases of these elements, in the same method. Most of those were relaxed by a learned potential and then loosely by DFT, which in a few left the potential's cell as it was.", "In our tests the cohesive energies of 22 transition metals missed by 0.4 eV per atom on average, and a compound carries its elements' errors in proportion.", "The states at the Fermi level are averaged over about 0.1 eV.", "The formation energy is relative to ω-Zr (lower in r²SCAN than its usual form), fcc Pt and hcp Zn.", "Our list of phases has no other structure of this formula, so none was compared."], "structure": {"cell": {"a": 4.291, "b": 9.38, "c": 6.577}, "sites": [["Zr", "4c", 0, 0.085, 0.25], ["Pt", "4c", 0, 0.7909, 0.25], ["Zn", "8f", 0, 0.3752, 0.0567]], "relaxed_in": "r²SCAN", "before_relaxation": {"source": "a calculated one from the Alexandria database", "space_group": "P2_1/m", "cell": {"a": 4.321, "b": 6.678, "c": 5.159, "beta": 113.94}, "sites": [["Zr", "2e", 0.086, 0.25, 0.1691], ["Pt", "2e", 0.7924, 0.25, 0.5793], ["Zn", "4f", 0.3757, 0.0568, 0.7497]]}}, "values": {"formation_energy_eV_per_atom": -0.643, "energy_above_hull_meV_per_atom": 64, "cohesive_energy_eV_per_atom": 4.22, "band_gap_eV": 0.0, "states_at_fermi_level_per_eV_per_atom": 0.61, "unenhanced_sommerfeld_coefficient_mJ_per_K2_per_mol_of_atoms": 1.43, "density_g_per_cm3": 10.47, "volume_Å3_per_atom": 16.54, "magnetic_order": "none", "formation_energy_with_spin_orbit_eV_per_atom": -0.641, "band_gap_with_spin_orbit_eV": 0.0, "states_at_fermi_level_with_spin_orbit_per_eV_per_atom": 0.55, "dimensions_of_bonding": 3, "is_polar": false, "nearest_neighbours_Å": {"Zn–Zn": 2.46, "Pt–Zn": 2.55, "Zr–Pt": 2.76}, "neighbours": {"Zr": "3 Pt (1 at 2.76 and 2 at 2.89 Å), 10 Zn (4 at 2.97, 2 at 3.00 and 4 at 3.18 Å) and 2 Zr at 3.66 Å [2 more Pt at 3.49 Å]", "Pt": "6 Zn (2 at 2.55 and 4 at 2.62 Å) and 3 Zr (1 at 2.76 and 2 at 2.89 Å)", "Zn": "2 Zn at 2.46 and 2.54 Å, 3 Pt (1 at 2.55 and 2 at 2.62 Å) and 5 Zr (2 at 2.97, 1 at 3.00 and 2 at 3.18 Å)"}, "lowest_mixture_of_other_formulas": [{"formula": "ZrPtZn", "space_group": "Cmcm", "share_of_atoms": 0.689, "formation_energy_eV_per_atom": -0.914, "structure_is_from": "Alexandria"}, {"formula": "Zr5Zn39", "space_group": "C2/m", "share_of_atoms": 0.179, "formation_energy_eV_per_atom": -0.203, "structure_is_from": "the Materials Project"}, {"formula": "Pt2Zn11", "space_group": "I-43m", "share_of_atoms": 0.132, "formation_energy_eV_per_atom": -0.306, "structure_is_by_analogy": true}], "energy_above_that_mixture_meV_per_atom": 64}, "notes_on_the_results": {"notes": ["DFT reaches this structure both by itself and after a learned potential has taken the relaxation's first steps. No distortion of lower symmetry was looked for, except any that an order of spins or orbitals brings, so the crystal may be unstable against one.", "The crystal's relaxation began in space group P2_1/m with 8 atoms in the primitive cell, and ended within 0.03 Å of the higher symmetry of space group Cmcm.", "No lower state came from starting with parallel or opposed spins."]}, "run_times": {"relaxation_and_ground_state": ["The learned potential PET-MAD, first guess at the structure, which DFT may not use (8 atoms): 12 s on 4 vCPUs (AMD EPYC).", "r²SCAN single point, 9 runs (8 atoms): from 18 s (240 k-points, light settings) to 48 s (280 k-points, spin-polarised, light settings) on 4 vCPUs (Intel Xeon), summing to 4.3 min.", "r²SCAN single point, 4 runs (16 atoms, spin-polarised, light settings): from 20 s (144 k-points) to 26 s (120 k-points) on 16 vCPUs (Intel Xeon), summing to 89 s.", "r²SCAN relaxation, 2 runs (8 atoms): 14 s (280 k-points, 9 steps) and 53 s (720 k-points, 7 steps) on 16 vCPUs (Intel Xeon).", "r²SCAN relaxation (8 atoms, 108 k-points, 4 steps): 22 s on 4 vCPUs (Intel Xeon).", "r²SCAN single point with band energies (8 atoms, 350 k-points, bands at 480 k-points): 25 s on 16 vCPUs (Intel Xeon).", "r²SCAN single point with density of states (8 atoms, 144 k-points, 1,152-point k-mesh for the density of states): 12 s on 16 vCPUs (Intel Xeon).", "r²SCAN+SOC single point with density of states (8 atoms, 144 k-points, 1,152-point k-mesh for the density of states): 53 s on 16 vCPUs (Intel Xeon).", "Together these used 85 vCPU-minutes."]}}